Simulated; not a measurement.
{"formula": "C6H8NNaO5", "space_group": "Ima2", "property": "shifts of the vibrations at Γ with pressure", "method": {"name": "harmonic modes at Γ, from force constants by displacements in r²SCAN+rVV10, in cells with 2% less and more volume, with the shape and atoms relaxed", "program": "The DFT code, with our own scripts for the modes and their slopes", "known_error": "In our tests on 14 insulators without moments, half of 62 measured slopes, all under 10 cm⁻¹ per GPa, were met within 0.4, and nine in ten within 1.1."}, "notes": ["A Grüneisen parameter is −d ln ν/d ln V, and a slope is that times the frequency over the bulk modulus, both at zero pressure and 0 K.", "A line whose frequency is imaginary or zero is given no shift.", "Under 50 cm⁻¹ neither a Grüneisen parameter nor a slope counts as a value, since a small error in the forces can change them much.", "In our tests, two codes' Grüneisen parameters differed by up to 0.15 for lines above 170 cm⁻¹, and mostly by up to 0.4 for those from 90 to 150, and none under 90 was compared. For a line near 90 cm⁻¹ that pressure softens fast, they were −5.9 and −4.4.", "Polar modes are taken at their transverse frequencies.", "A negative frequency is an imaginary one.", "Wavevectors q are in the reciprocal axes of the conventional cell. After ≡ comes the shortest equivalent one.", "The remaining notes are on the crystal's structure and ground state.", "The gap in r²SCAN+rVV10 is typically 20 to 30% too narrow, by our tests."], "caution": "Some of these results are doubtful; see the notes after them.", "values": {"highest_mode_slope_cm-1_per_GPa": -6.9, "highest_mode_gruneisen_parameter": -0.04, "least_gruneisen_parameter_of_modes_from_50_cm-1": null, "modes": [{"frequency_cm-1": -50, "symmetry": "B1", "allowed_in": "Raman and infrared", "gruneisen_parameter": null, "slope_cm-1_per_GPa": null, "kinetic_energy_and_motion": "C 70%, H 21%; turns C₆H₄O₃N groups"}, {"frequency_cm-1": 46, "symmetry": "B2", "allowed_in": "Raman and infrared", "gruneisen_parameter": null, "slope_cm-1_per_GPa": null, "kinetic_energy_and_motion": "O 46%, C 35%, N 16%; shifts C₆H₄O₃N groups"}, {"frequency_cm-1": 61, "symmetry": "A1", "allowed_in": "Raman and infrared", "gruneisen_parameter": -0.8, "slope_cm-1_per_GPa": -2.5, "kinetic_energy_and_motion": "O 56%, Na 18%"}, {"frequency_cm-1": 65, "symmetry": "B1", "allowed_in": "Raman and infrared", "gruneisen_parameter": -0.1, "slope_cm-1_per_GPa": -0.5, "kinetic_energy_and_motion": "O 42%, C 27%, Na 20%"}, {"frequency_cm-1": 73, "symmetry": "A2", "allowed_in": "Raman", "gruneisen_parameter": 0.7, "slope_cm-1_per_GPa": 2.8, "kinetic_energy_and_motion": "O 74%, N 17%"}, {"frequency_cm-1": 84, "symmetry": "A2", "allowed_in": "Raman", "gruneisen_parameter": 1.9, "slope_cm-1_per_GPa": 8.3, "kinetic_energy_and_motion": "C 48%, O 38%; turns C₆H₄O₃N groups"}, {"frequency_cm-1": 88, "symmetry": "A1", "allowed_in": "Raman and infrared", "gruneisen_parameter": 0.2, "slope_cm-1_per_GPa": 0.9, "kinetic_energy_and_motion": "O 51%, C 23%, Na 20%"}, {"frequency_cm-1": 95, "symmetry": "A1", "allowed_in": "Raman and infrared", "gruneisen_parameter": 0.7, "slope_cm-1_per_GPa": 3.6, "kinetic_energy_and_motion": "O 45%, C 42%"}, {"frequency_cm-1": 103, "symmetry": "B1", "allowed_in": "Raman and infrared", "gruneisen_parameter": 1.1, "slope_cm-1_per_GPa": 5.7, "kinetic_energy_and_motion": "O 62%, C 29%"}, {"frequency_cm-1": 105, "symmetry": "A2", "allowed_in": "Raman", "gruneisen_parameter": 0.5, "slope_cm-1_per_GPa": 2.6, "kinetic_energy_and_motion": "O 61%, C 27%; bends C₆H₄O₃N groups"}, {"frequency_cm-1": 107, "symmetry": "B1", "allowed_in": "Raman and infrared", "gruneisen_parameter": 0.6, "slope_cm-1_per_GPa": 3.1, "kinetic_energy_and_motion": "O 89%; bends C₆H₄O₃N groups"}, {"frequency_cm-1": 110, "symmetry": "B2", "allowed_in": "Raman and infrared", "gruneisen_parameter": 0.9, "slope_cm-1_per_GPa": 5.0, "kinetic_energy_and_motion": "O 51%, C 38%; turns C₆H₄O₃N groups"}, {"frequency_cm-1": 111, "symmetry": "A2", "allowed_in": "Raman", "gruneisen_parameter": 0.9, "slope_cm-1_per_GPa": 5.4, "kinetic_energy_and_motion": "O 50%, C 45%"}, {"frequency_cm-1": 129, "symmetry": "A2", "allowed_in": "Raman", "gruneisen_parameter": 0.0, "slope_cm-1_per_GPa": -0.1, "kinetic_energy_and_motion": "O 61%, Na 26%"}, {"frequency_cm-1": 134, "symmetry": "B1", "allowed_in": "Raman and infrared", "gruneisen_parameter": 0.5, "slope_cm-1_per_GPa": 3.6, "kinetic_energy_and_motion": "O 89%; shifts H₂O groups"}, {"frequency_cm-1": 160, "symmetry": "B2", "allowed_in": "Raman and infrared", "gruneisen_parameter": 1.5, "slope_cm-1_per_GPa": 12.2, "kinetic_energy_and_motion": "O 52%, Na 26%, C 17%"}, {"frequency_cm-1": 160, "symmetry": "A2", "allowed_in": "Raman", "gruneisen_parameter": 0.9, "slope_cm-1_per_GPa": 7.1, "kinetic_energy_and_motion": "C 50%, O 34%; bends C₆H₄O₃N groups"}, {"frequency_cm-1": 165, "symmetry": "A1", "allowed_in": "Raman and infrared", "gruneisen_parameter": 1.2, "slope_cm-1_per_GPa": 10.6, "kinetic_energy_and_motion": "Na 46%, O 42%"}, {"frequency_cm-1": 184, "symmetry": "B2", "allowed_in": "Raman and infrared", "gruneisen_parameter": 1.1, "slope_cm-1_per_GPa": 10.5, "kinetic_energy_and_motion": "O 46%, Na 41%"}, {"frequency_cm-1": 190, "symmetry": "A1", "allowed_in": "Raman and infrared", "gruneisen_parameter": 1.42, "slope_cm-1_per_GPa": 13.9, "kinetic_energy_and_motion": "Na 48%, O 32%, C 15%"}, {"frequency_cm-1": 196, "symmetry": "B1", "allowed_in": "Raman and infrared", "gruneisen_parameter": 1.73, "slope_cm-1_per_GPa": 17.5, "kinetic_energy_and_motion": "O 63%, C 18%"}, {"frequency_cm-1": 197, "symmetry": "B2", "allowed_in": "Raman and infrared", "gruneisen_parameter": 0.56, "slope_cm-1_per_GPa": 5.7, "kinetic_energy_and_motion": "Na 62%, O 32%"}, {"frequency_cm-1": 200, "symmetry": "B1", "allowed_in": "Raman and infrared", "gruneisen_parameter": 1.83, "slope_cm-1_per_GPa": 18.9, "kinetic_energy_and_motion": "O 72%, Na 15%; shifts H₂O groups"}, {"frequency_cm-1": 212, "symmetry": "A2", "allowed_in": "Raman", "gruneisen_parameter": 1.88, "slope_cm-1_per_GPa": 20.6, "kinetic_energy_and_motion": "O 47%, Na 37%"}, {"frequency_cm-1": 222, "symmetry": "A2", "allowed_in": "Raman", "gruneisen_parameter": 1.66, "slope_cm-1_per_GPa": 19.1, "kinetic_energy_and_motion": "O 88%; shifts H₂O groups"}, {"frequency_cm-1": 240, "symmetry": "A1", "allowed_in": "Raman and infrared", "gruneisen_parameter": 2.02, "slope_cm-1_per_GPa": 25.2, "kinetic_energy_and_motion": "O 48%, Na 42%"}, {"frequency_cm-1": 264, "symmetry": "B2", "allowed_in": "Raman and infrared", "gruneisen_parameter": 1.4, "slope_cm-1_per_GPa": 19.1, "kinetic_energy_and_motion": "O 74%; shifts H₂O groups"}, {"frequency_cm-1": 275, "symmetry": "B2", "allowed_in": "Raman and infrared", "gruneisen_parameter": 0.94, "slope_cm-1_per_GPa": 13.3, "kinetic_energy_and_motion": "O 61%, C 25%; bends C₆H₄O₃N groups"}, {"frequency_cm-1": 276, "symmetry": "A1", "allowed_in": "Raman and infrared", "gruneisen_parameter": 1.19, "slope_cm-1_per_GPa": 16.9, "kinetic_energy_and_motion": "O 75%, C 16%"}, {"frequency_cm-1": 284, "symmetry": "A2", "allowed_in": "Raman", "gruneisen_parameter": 1.68, "slope_cm-1_per_GPa": 24.8, "kinetic_energy_and_motion": "O 50%, C 24%, Na 19%"}, {"frequency_cm-1": 292, "symmetry": "B1", "allowed_in": "Raman and infrared", "gruneisen_parameter": 0.86, "slope_cm-1_per_GPa": 13.1, "kinetic_energy_and_motion": "C 48%, O 24%, Na 19%; bends C₆H₄O₃N groups"}, {"frequency_cm-1": 295, "symmetry": "A1", "allowed_in": "Raman and infrared", "gruneisen_parameter": 1.61, "slope_cm-1_per_GPa": 24.6, "kinetic_energy_and_motion": "O 69%"}, {"frequency_cm-1": 310, "symmetry": "A2", "allowed_in": "Raman", "gruneisen_parameter": 0.86, "slope_cm-1_per_GPa": 13.8, "kinetic_energy_and_motion": "O 47%, C 40%; bends C₆H₄O₃N groups"}, {"frequency_cm-1": 324, "symmetry": "B2", "allowed_in": "Raman and infrared", "gruneisen_parameter": 2.05, "slope_cm-1_per_GPa": 34.3, "kinetic_energy_and_motion": "O 55%, Na 30%; shifts H₂O groups"}, {"frequency_cm-1": 363, "symmetry": "B1", "allowed_in": "Raman and infrared", "gruneisen_parameter": 1.09, "slope_cm-1_per_GPa": 20.6, "kinetic_energy_and_motion": "O 58%, Na 19%, C 17%"}, {"frequency_cm-1": 401, "symmetry": "A1", "allowed_in": "Raman and infrared", "gruneisen_parameter": 0.38, "slope_cm-1_per_GPa": 7.9, "kinetic_energy_and_motion": "O 60%, C 25%; bends C₆H₄O₃N groups"}, {"frequency_cm-1": 403, "symmetry": "B2", "allowed_in": "Raman and infrared", "gruneisen_parameter": 0.39, "slope_cm-1_per_GPa": 8.1, "kinetic_energy_and_motion": "O 60%, C 25%; bends C₆H₄O₃N groups"}, {"frequency_cm-1": 415, "symmetry": "B1", "allowed_in": "Raman and infrared", "gruneisen_parameter": -0.12, "slope_cm-1_per_GPa": -2.5, "kinetic_energy_and_motion": "C 73%, H 27%; bends C₆H₄O₃N groups"}, {"frequency_cm-1": 415, "symmetry": "A2", "allowed_in": "Raman", "gruneisen_parameter": -0.12, "slope_cm-1_per_GPa": -2.5, "kinetic_energy_and_motion": "C 73%, H 27%; bends C₆H₄O₃N groups"}, {"frequency_cm-1": 469, "symmetry": "B2", "allowed_in": "Raman and infrared", "gruneisen_parameter": 0.19, "slope_cm-1_per_GPa": 4.6, "kinetic_energy_and_motion": "O 51%, C 33%; bends C₆H₄O₃N groups"}, {"frequency_cm-1": 471, "symmetry": "A1", "allowed_in": "Raman and infrared", "gruneisen_parameter": 0.19, "slope_cm-1_per_GPa": 4.7, "kinetic_energy_and_motion": "O 53%, C 35%; bends C₆H₄O₃N groups"}, {"frequency_cm-1": 498, "symmetry": "B1", "allowed_in": "Raman and infrared", "gruneisen_parameter": 0.01, "slope_cm-1_per_GPa": 0.2, "kinetic_energy_and_motion": "C 55%, H 35%; bends C₆H₄O₃N groups"}, {"frequency_cm-1": 507, "symmetry": "A2", "allowed_in": "Raman", "gruneisen_parameter": 0.04, "slope_cm-1_per_GPa": 1.2, "kinetic_energy_and_motion": "C 58%, H 34%; bends C₆H₄O₃N groups"}, {"frequency_cm-1": 562, "symmetry": "B2", "allowed_in": "Raman and infrared", "gruneisen_parameter": 0.15, "slope_cm-1_per_GPa": 4.4, "kinetic_energy_and_motion": "O 49%, C 32%; bends C₆H₄O₃N groups"}, {"frequency_cm-1": 564, "symmetry": "A1", "allowed_in": "Raman and infrared", "gruneisen_parameter": 0.15, "slope_cm-1_per_GPa": 4.5, "kinetic_energy_and_motion": "O 49%, C 32%; bends C₆H₄O₃N groups"}, {"frequency_cm-1": 588, "symmetry": "B1", "allowed_in": "Raman and infrared", "gruneisen_parameter": 0.17, "slope_cm-1_per_GPa": 5.1, "kinetic_energy_and_motion": "H 98%; turns H₂O groups"}, {"frequency_cm-1": 604, "symmetry": "A2", "allowed_in": "Raman", "gruneisen_parameter": -0.02, "slope_cm-1_per_GPa": -0.5, "kinetic_energy_and_motion": "H 98%; turns H₂O groups"}, {"frequency_cm-1": 630, "symmetry": "B1", "allowed_in": "Raman and infrared", "gruneisen_parameter": -0.23, "slope_cm-1_per_GPa": -7.4, "kinetic_energy_and_motion": "H 94%; turns H₂O groups"}, {"frequency_cm-1": 638, "symmetry": "B2", "allowed_in": "Raman and infrared", "gruneisen_parameter": 0.04, "slope_cm-1_per_GPa": 1.3, "kinetic_energy_and_motion": "C 82%; bends C₆H₄O₃N groups"}, {"frequency_cm-1": 639, "symmetry": "A1", "allowed_in": "Raman and infrared", "gruneisen_parameter": 0.02, "slope_cm-1_per_GPa": 0.8, "kinetic_energy_and_motion": "C 84%; bends C₆H₄O₃N groups"}, {"frequency_cm-1": 654, "symmetry": "A1", "allowed_in": "Raman and infrared", "gruneisen_parameter": 0.11, "slope_cm-1_per_GPa": 3.8, "kinetic_energy_and_motion": "C 50%, O 41%; bends C₆H₄O₃N groups"}, {"frequency_cm-1": 657, "symmetry": "B2", "allowed_in": "Raman and infrared", "gruneisen_parameter": 0.11, "slope_cm-1_per_GPa": 3.9, "kinetic_energy_and_motion": "C 52%, O 41%; bends C₆H₄O₃N groups"}, {"frequency_cm-1": 660, "symmetry": "A2", "allowed_in": "Raman", "gruneisen_parameter": 0.39, "slope_cm-1_per_GPa": 13.5, "kinetic_energy_and_motion": "H 96%; turns H₂O groups"}, {"frequency_cm-1": 675, "symmetry": "A1", "allowed_in": "Raman and infrared", "gruneisen_parameter": 0.65, "slope_cm-1_per_GPa": 22.8, "kinetic_energy_and_motion": "H 97%; turns H₂O groups"}, {"frequency_cm-1": 678, "symmetry": "B2", "allowed_in": "Raman and infrared", "gruneisen_parameter": 0.31, "slope_cm-1_per_GPa": 10.9, "kinetic_energy_and_motion": "H 82%; turns H₂O groups"}, {"frequency_cm-1": 709, "symmetry": "A1", "allowed_in": "Raman and infrared", "gruneisen_parameter": null, "slope_cm-1_per_GPa": null, "kinetic_energy_and_motion": "H 88%; turns H₂O groups"}, {"frequency_cm-1": 714, "symmetry": "A2", "allowed_in": "Raman", "gruneisen_parameter": -0.03, "slope_cm-1_per_GPa": -1.1, "kinetic_energy_and_motion": "C 39%, N 30%, H 24%; bends C₆H₄O₃N groups"}, {"frequency_cm-1": 717, "symmetry": "B1", "allowed_in": "Raman and infrared", "gruneisen_parameter": 0.0, "slope_cm-1_per_GPa": 0.0, "kinetic_energy_and_motion": "C 37%, N 32%, H 24%; bends C₆H₄O₃N groups"}, {"frequency_cm-1": 745, "symmetry": "B2", "allowed_in": "Raman and infrared", "gruneisen_parameter": 0.78, "slope_cm-1_per_GPa": 30.0, "kinetic_energy_and_motion": "H 94%; turns H₂O groups"}, {"frequency_cm-1": 756, "symmetry": "B1", "allowed_in": "Raman and infrared", "gruneisen_parameter": 0.27, "slope_cm-1_per_GPa": 10.7, "kinetic_energy_and_motion": "H 91%; turns H₂O groups"}, {"frequency_cm-1": 768, "symmetry": "A2", "allowed_in": "Raman", "gruneisen_parameter": 0.0, "slope_cm-1_per_GPa": 0.1, "kinetic_energy_and_motion": "H 77%; turns H₂O groups"}, {"frequency_cm-1": 769, "symmetry": "B1", "allowed_in": "Raman and infrared", "gruneisen_parameter": 0.01, "slope_cm-1_per_GPa": 0.3, "kinetic_energy_and_motion": "C 43%, N 36%; bends C₆H₄O₃N groups"}, {"frequency_cm-1": 778, "symmetry": "A2", "allowed_in": "Raman", "gruneisen_parameter": 0.03, "slope_cm-1_per_GPa": 1.4, "kinetic_energy_and_motion": "N 36%, C 32%, H 24%; bends C₆H₄O₃N groups"}, {"frequency_cm-1": 785, "symmetry": "B1", "allowed_in": "Raman and infrared", "gruneisen_parameter": -0.08, "slope_cm-1_per_GPa": -3.1, "kinetic_energy_and_motion": "H 76%, C 23%; bends C₆H₄O₃N groups"}, {"frequency_cm-1": 794, "symmetry": "A2", "allowed_in": "Raman", "gruneisen_parameter": -0.08, "slope_cm-1_per_GPa": -3.1, "kinetic_energy_and_motion": "H 77%, C 22%; bends C₆H₄O₃N groups"}, {"frequency_cm-1": 794, "symmetry": "A1", "allowed_in": "Raman and infrared", "gruneisen_parameter": 0.42, "slope_cm-1_per_GPa": 17.4, "kinetic_energy_and_motion": "H 83%; turns H₂O groups"}, {"frequency_cm-1": 827, "symmetry": "B2", "allowed_in": "Raman and infrared", "gruneisen_parameter": 0.09, "slope_cm-1_per_GPa": 4.0, "kinetic_energy_and_motion": "O 47%, C 29%, H 17%; bends C₆H₄O₃N groups"}, {"frequency_cm-1": 835, "symmetry": "A1", "allowed_in": "Raman and infrared", "gruneisen_parameter": 0.1, "slope_cm-1_per_GPa": 4.2, "kinetic_energy_and_motion": "O 52%, C 21%, H 16%; bends C₆H₄O₃N groups"}, {"frequency_cm-1": 858, "symmetry": "B2", "allowed_in": "Raman and infrared", "gruneisen_parameter": 0.17, "slope_cm-1_per_GPa": 7.6, "kinetic_energy_and_motion": "H 38%, O 28%, C 27%"}, {"frequency_cm-1": 869, "symmetry": "B1", "allowed_in": "Raman and infrared", "gruneisen_parameter": 0.02, "slope_cm-1_per_GPa": 1.1, "kinetic_energy_and_motion": "C 52%, H 43%; bends C₆H₄O₃N groups"}, {"frequency_cm-1": 873, "symmetry": "A1", "allowed_in": "Raman and infrared", "gruneisen_parameter": 0.12, "slope_cm-1_per_GPa": 5.4, "kinetic_energy_and_motion": "C 57%, O 29%; stretches C–C symmetrically"}, {"frequency_cm-1": 875, "symmetry": "A2", "allowed_in": "Raman", "gruneisen_parameter": 0.01, "slope_cm-1_per_GPa": 0.6, "kinetic_energy_and_motion": "C 51%, H 45%; bends C₆H₄O₃N groups"}, {"frequency_cm-1": 882, "symmetry": "B2", "allowed_in": "Raman and infrared", "gruneisen_parameter": 0.23, "slope_cm-1_per_GPa": 10.6, "kinetic_energy_and_motion": "H 54%, C 31%"}, {"frequency_cm-1": 971, "symmetry": "B1", "allowed_in": "Raman and infrared", "gruneisen_parameter": -0.05, "slope_cm-1_per_GPa": -2.4, "kinetic_energy_and_motion": "H 73%, C 27%; bends C₆H₄O₃N groups"}, {"frequency_cm-1": 973, "symmetry": "A2", "allowed_in": "Raman", "gruneisen_parameter": -0.04, "slope_cm-1_per_GPa": -2.0, "kinetic_energy_and_motion": "H 73%, C 27%; bends C₆H₄O₃N groups"}, {"frequency_cm-1": 978, "symmetry": "A2", "allowed_in": "Raman", "gruneisen_parameter": 0.0, "slope_cm-1_per_GPa": 0.1, "kinetic_energy_and_motion": "H 76%, C 24%; bends C₆H₄O₃N groups"}, {"frequency_cm-1": 982, "symmetry": "B1", "allowed_in": "Raman and infrared", "gruneisen_parameter": 0.01, "slope_cm-1_per_GPa": 0.6, "kinetic_energy_and_motion": "H 76%, C 24%; bends C₆H₄O₃N groups"}, {"frequency_cm-1": 1012, "symmetry": "B2", "allowed_in": "Raman and infrared", "gruneisen_parameter": 0.06, "slope_cm-1_per_GPa": 3.0, "kinetic_energy_and_motion": "C 67%, H 33%; bends C₆H₄O₃N groups"}, {"frequency_cm-1": 1012, "symmetry": "A1", "allowed_in": "Raman and infrared", "gruneisen_parameter": 0.06, "slope_cm-1_per_GPa": 3.0, "kinetic_energy_and_motion": "C 67%, H 32%; bends C₆H₄O₃N groups"}, {"frequency_cm-1": 1118, "symmetry": "B2", "allowed_in": "Raman and infrared", "gruneisen_parameter": 0.04, "slope_cm-1_per_GPa": 2.2, "kinetic_energy_and_motion": "H 80%, C 20%; bends C₆H₄O₃N groups"}, {"frequency_cm-1": 1118, "symmetry": "A1", "allowed_in": "Raman and infrared", "gruneisen_parameter": 0.04, "slope_cm-1_per_GPa": 2.2, "kinetic_energy_and_motion": "H 80%, C 20%; bends C₆H₄O₃N groups"}, {"frequency_cm-1": 1137, "symmetry": "A1", "allowed_in": "Raman and infrared", "gruneisen_parameter": 0.09, "slope_cm-1_per_GPa": 5.0, "kinetic_energy_and_motion": "C 45%, H 45%"}, {"frequency_cm-1": 1140, "symmetry": "B2", "allowed_in": "Raman and infrared", "gruneisen_parameter": 0.09, "slope_cm-1_per_GPa": 5.1, "kinetic_energy_and_motion": "C 46%, H 41%"}, {"frequency_cm-1": 1194, "symmetry": "A1", "allowed_in": "Raman and infrared", "gruneisen_parameter": 0.05, "slope_cm-1_per_GPa": 3.0, "kinetic_energy_and_motion": "H 53%, C 31%; bends C₆H₄O₃N groups"}, {"frequency_cm-1": 1198, "symmetry": "B2", "allowed_in": "Raman and infrared", "gruneisen_parameter": 0.05, "slope_cm-1_per_GPa": 3.4, "kinetic_energy_and_motion": "H 60%, C 29%; bends C₆H₄O₃N groups"}, {"frequency_cm-1": 1305, "symmetry": "A1", "allowed_in": "Raman and infrared", "gruneisen_parameter": 0.08, "slope_cm-1_per_GPa": 5.7, "kinetic_energy_and_motion": "N 45%, C 22%, O 22%"}, {"frequency_cm-1": 1309, "symmetry": "A1", "allowed_in": "Raman and infrared", "gruneisen_parameter": 0.08, "slope_cm-1_per_GPa": 5.8, "kinetic_energy_and_motion": "H 65%, C 32%; bends C₆H₄O₃N groups"}, {"frequency_cm-1": 1309, "symmetry": "B2", "allowed_in": "Raman and infrared", "gruneisen_parameter": 0.09, "slope_cm-1_per_GPa": 6.0, "kinetic_energy_and_motion": "H 66%, C 33%; bends C₆H₄O₃N groups"}, {"frequency_cm-1": 1327, "symmetry": "B2", "allowed_in": "Raman and infrared", "gruneisen_parameter": 0.09, "slope_cm-1_per_GPa": 6.2, "kinetic_energy_and_motion": "N 38%, C 32%, O 23%"}, {"frequency_cm-1": 1357, "symmetry": "B2", "allowed_in": "Raman and infrared", "gruneisen_parameter": 0.08, "slope_cm-1_per_GPa": 5.7, "kinetic_energy_and_motion": "C 78%, H 17%; stretches C–C antisymmetrically"}, {"frequency_cm-1": 1361, "symmetry": "A1", "allowed_in": "Raman and infrared", "gruneisen_parameter": 0.09, "slope_cm-1_per_GPa": 6.1, "kinetic_energy_and_motion": "C 80%; stretches C–C antisymmetrically"}, {"frequency_cm-1": 1370, "symmetry": "B2", "allowed_in": "Raman and infrared", "gruneisen_parameter": 0.06, "slope_cm-1_per_GPa": 4.0, "kinetic_energy_and_motion": "C 35%, O 27%, N 20%"}, {"frequency_cm-1": 1385, "symmetry": "A1", "allowed_in": "Raman and infrared", "gruneisen_parameter": 0.06, "slope_cm-1_per_GPa": 4.3, "kinetic_energy_and_motion": "C 43%, H 24%, O 24%"}, {"frequency_cm-1": 1457, "symmetry": "B2", "allowed_in": "Raman and infrared", "gruneisen_parameter": 0.05, "slope_cm-1_per_GPa": 3.9, "kinetic_energy_and_motion": "N 42%, C 31%, O 21%; stretches N–O antisymmetrically"}, {"frequency_cm-1": 1459, "symmetry": "A1", "allowed_in": "Raman and infrared", "gruneisen_parameter": 0.05, "slope_cm-1_per_GPa": 4.1, "kinetic_energy_and_motion": "N 51%, O 25%, C 20%; stretches N–O antisymmetrically"}, {"frequency_cm-1": 1488, "symmetry": "A1", "allowed_in": "Raman and infrared", "gruneisen_parameter": 0.05, "slope_cm-1_per_GPa": 3.7, "kinetic_energy_and_motion": "C 77%; stretches C–C"}, {"frequency_cm-1": 1492, "symmetry": "B2", "allowed_in": "Raman and infrared", "gruneisen_parameter": 0.05, "slope_cm-1_per_GPa": 3.8, "kinetic_energy_and_motion": "C 65%, N 18%; stretches C–C"}, {"frequency_cm-1": 1512, "symmetry": "B2", "allowed_in": "Raman and infrared", "gruneisen_parameter": 0.04, "slope_cm-1_per_GPa": 3.3, "kinetic_energy_and_motion": "C 65%, H 28%"}, {"frequency_cm-1": 1527, "symmetry": "A1", "allowed_in": "Raman and infrared", "gruneisen_parameter": 0.06, "slope_cm-1_per_GPa": 4.8, "kinetic_energy_and_motion": "C 67%, H 23%"}, {"frequency_cm-1": 1581, "symmetry": "B2", "allowed_in": "Raman and infrared", "gruneisen_parameter": 0.06, "slope_cm-1_per_GPa": 5.2, "kinetic_energy_and_motion": "C 87%; stretches C–C"}, {"frequency_cm-1": 1582, "symmetry": "A1", "allowed_in": "Raman and infrared", "gruneisen_parameter": 0.06, "slope_cm-1_per_GPa": 5.1, "kinetic_energy_and_motion": "C 87%; stretches C–C"}, {"frequency_cm-1": 1627, "symmetry": "B2", "allowed_in": "Raman and infrared", "gruneisen_parameter": 0.05, "slope_cm-1_per_GPa": 4.3, "kinetic_energy_and_motion": "C 88%; stretches C–C"}, {"frequency_cm-1": 1632, "symmetry": "A1", "allowed_in": "Raman and infrared", "gruneisen_parameter": 0.06, "slope_cm-1_per_GPa": 4.8, "kinetic_energy_and_motion": "C 86%; stretches C–C"}, {"frequency_cm-1": 1632, "symmetry": "A2", "allowed_in": "Raman", "gruneisen_parameter": -0.08, "slope_cm-1_per_GPa": -6.4, "kinetic_energy_and_motion": "H 93%; bends H₂O groups"}, {"frequency_cm-1": 1660, "symmetry": "B1", "allowed_in": "Raman and infrared", "gruneisen_parameter": -0.09, "slope_cm-1_per_GPa": -8.0, "kinetic_energy_and_motion": "H 94%; bends H₂O groups"}, {"frequency_cm-1": 1717, "symmetry": "B2", "allowed_in": "Raman and infrared", "gruneisen_parameter": 0.06, "slope_cm-1_per_GPa": 5.0, "kinetic_energy_and_motion": "H 94%; bends H₂O groups"}, {"frequency_cm-1": 1749, "symmetry": "A1", "allowed_in": "Raman and infrared", "gruneisen_parameter": 0.04, "slope_cm-1_per_GPa": 3.5, "kinetic_energy_and_motion": "H 94%; bends H₂O groups"}, {"frequency_cm-1": 3155, "symmetry": "A1", "allowed_in": "Raman and infrared", "gruneisen_parameter": 0.01, "slope_cm-1_per_GPa": 1.6, "kinetic_energy_and_motion": "H 92%; stretches C–H"}, {"frequency_cm-1": 3155, "symmetry": "B2", "allowed_in": "Raman and infrared", "gruneisen_parameter": 0.01, "slope_cm-1_per_GPa": 1.6, "kinetic_energy_and_motion": "H 92%; stretches C–H"}, {"frequency_cm-1": 3168, "symmetry": "A1", "allowed_in": "Raman and infrared", "gruneisen_parameter": 0.06, "slope_cm-1_per_GPa": 10.0, "kinetic_energy_and_motion": "H 92%; stretches C–H"}, {"frequency_cm-1": 3169, "symmetry": "B2", "allowed_in": "Raman and infrared", "gruneisen_parameter": 0.06, "slope_cm-1_per_GPa": 10.0, "kinetic_energy_and_motion": "H 92%; stretches C–H"}, {"frequency_cm-1": 3190, "symmetry": "B2", "allowed_in": "Raman and infrared", "gruneisen_parameter": 0.0, "slope_cm-1_per_GPa": -0.8, "kinetic_energy_and_motion": "H 91%; stretches C–H"}, {"frequency_cm-1": 3190, "symmetry": "A1", "allowed_in": "Raman and infrared", "gruneisen_parameter": -0.01, "slope_cm-1_per_GPa": -0.9, "kinetic_energy_and_motion": "H 91%; stretches C–H"}, {"frequency_cm-1": 3210, "symmetry": "B2", "allowed_in": "Raman and infrared", "gruneisen_parameter": 0.05, "slope_cm-1_per_GPa": 9.0, "kinetic_energy_and_motion": "H 92%; stretches C–H"}, {"frequency_cm-1": 3211, "symmetry": "A1", "allowed_in": "Raman and infrared", "gruneisen_parameter": 0.06, "slope_cm-1_per_GPa": 9.2, "kinetic_energy_and_motion": "H 92%; stretches C–H"}, {"frequency_cm-1": 3408, "symmetry": "A2", "allowed_in": "Raman", "gruneisen_parameter": -0.08, "slope_cm-1_per_GPa": -14.5, "kinetic_energy_and_motion": "H 96%; stretches O–H symmetrically"}, {"frequency_cm-1": 3419, "symmetry": "B1", "allowed_in": "Raman and infrared", "gruneisen_parameter": -0.08, "slope_cm-1_per_GPa": -14.7, "kinetic_energy_and_motion": "H 93%; stretches O–H"}, {"frequency_cm-1": 3422, "symmetry": "A2", "allowed_in": "Raman", "gruneisen_parameter": -0.13, "slope_cm-1_per_GPa": -23.0, "kinetic_energy_and_motion": "H 92%; stretches O–H antisymmetrically"}, {"frequency_cm-1": 3424, "symmetry": "B2", "allowed_in": "Raman and infrared", "gruneisen_parameter": -0.07, "slope_cm-1_per_GPa": -11.6, "kinetic_energy_and_motion": "H 96%; stretches O–H symmetrically"}, {"frequency_cm-1": 3426, "symmetry": "B1", "allowed_in": "Raman and infrared", "gruneisen_parameter": -0.12, "slope_cm-1_per_GPa": -20.6, "kinetic_energy_and_motion": "H 95%; stretches O–H"}, {"frequency_cm-1": 3433, "symmetry": "A1", "allowed_in": "Raman and infrared", "gruneisen_parameter": -0.1, "slope_cm-1_per_GPa": -17.4, "kinetic_energy_and_motion": "H 92%; stretches O–H antisymmetrically"}, {"frequency_cm-1": 3492, "symmetry": "A1", "allowed_in": "Raman and infrared", "gruneisen_parameter": -0.01, "slope_cm-1_per_GPa": -2.6, "kinetic_energy_and_motion": "H 96%; stretches O–H symmetrically"}, {"frequency_cm-1": 3524, "symmetry": "B2", "allowed_in": "Raman and infrared", "gruneisen_parameter": -0.04, "slope_cm-1_per_GPa": -6.9, "kinetic_energy_and_motion": "H 92%; stretches O–H antisymmetrically"}], "bulk_modulus_GPa": 19, "percent_change_of_axes_for_1_percent_of_volume": {"a": 0.46, "b": 0.03, "c": 0.51}}, "structure": {"cell": {"a": 6.689, "b": 19.485, "c": 6.42}, "sites": [["Na", "4b", 0.25, 0.2315, 0.0013], ["C", "4b", 0.25, 0.0059, 0.4549], ["C", "4b", 0.25, 0.0282, 0.6621], ["C", "4b", 0.25, 0.5188, 0.3272], ["C", "4b", 0.25, 0.5632, 0.9137], ["C", "4b", 0.25, 0.5879, 0.2858], ["C", "4b", 0.25, 0.6123, 0.0773], ["O", "4b", 0.25, 0.1179, 0.8919], ["O", "4b", 0.25, 0.1412, 0.5608], ["O", "4b", 0.25, 0.6777, 0.0378], ["O", "8c", 0.0035, 0.2362, 0.2553], ["N", "4b", 0.25, 0.0994, 0.7068], ["H", "4b", 0.25, 0.0438, 0.3315], ["H", "4b", 0.25, 0.4995, 0.4851], ["H", "4b", 0.25, 0.5821, 0.7548], ["H", "4b", 0.25, 0.6254, 0.4107], ["H", "8c", 0.0831, 0.708, 0.8434], ["H", "8c", 0.0866, 0.7303, 0.1911]], "relaxed_in": "r²SCAN+rVV10", "starting_structure": "a measured one from the Crystallography Open Database"}, "ground_state": {"method": "r²SCAN+rVV10", "program": "dft", "energy_above_hull_meV_per_atom": 293, "magnetic_order": "none"}, "notes_on_the_results": {"notes": ["The line at 709 cm⁻¹ moves too unevenly on the two sides to have a single slope. Squeezing and stretching give Grüneisen parameters of 0.29 and 0.08. Any other figure for such a line is the mean of the two sides', and counts as no value.", "The lowest frequency is too near zero to tell whether the crystal would distort, since for such a vibration a real one under 60 cm⁻¹ can't be told from an imaginary one.", "Its harmonic spectrum, by frozen waves, has a mode of 52i cm⁻¹ at the zone-boundary point q = (0, 0, 1) ≡ (0, 1, 0), so the crystal may distort at 0 K, and all of this is for the undistorted structure."]}, "run_times": {"this_property": ["r²SCAN+rVV10 relaxation in a fixed cell, 6 runs (42 atoms, 120 k-points): from 24 s (1 step) to 65 s (7 steps) on 16 vCPUs (AMD EPYC), summing to 4.3 min.", "r²SCAN+rVV10 finite-difference Γ-point phonons with their ground state, 3 runs (42 atoms, 36 k-points): 9.2 to 14 min each on 16 vCPUs (Intel Xeon), summing to 33 min.", "Together these used 9.8 vCPU-hours."]}}